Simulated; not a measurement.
{"formula": "Cu2ZnGeTe4", "space_group": "I-4", "property": "point defect", "of": {"defect": "Ge on Zn's site"}, "method": {"name": "HSE06 supercell at one k-point, with the atoms held where r²SCAN+rVV10 left them after a search in PBEsol, and corrected for its size", "program": "VASP 6.6.1, with our DFT code for the band gap and the permittivities, our DFT code for the step to the valence-band top, and pydefect 0.10.1 for the correction", "known_error": "This sort of defect wasn't checked systematically, but donors' levels deeper than 0.1 eV were 0.3 eV from measured ones on average, and anion vacancies' 0.5 eV; those tests had no host whose gap r²SCAN closes. Any check of this hybrid's levels against measurement, here or in the notes, used r²SCAN's step from the supercell's highest filled level to the valence-band top. None was repeated with the hybrid's own step, which is used here. That step is calculated in our DFT code, and is taken to be the same in VASP."}, "notes": ["Charges from +2 to 0 were calculated, in a supercell of 48 atoms whose images lie 11.2 Å apart. There, at one mean-value k-point, away from Γ, VASP relaxed nine defect structures with PBEsol, and then, with r²SCAN+rVV10, the best at each charge that the defect held. A relaxation stops, often at its first step in the second functional, once it is predicted to gain under 4 meV more in the first or 8 meV in the second, and that gain is counted. One that runs out of steps may have up to 50 meV left. The size correction (after Kumagai and Oba) uses a static permittivity of 14.5 to 14.8 by axis, from our DFT code's perturbation theory with r²SCAN. That functional gives this crystal a direct gap of only 0.22 eV, so the permittivity is a rough one, from a coarse k-mesh that avoids the points of high symmetry.", "Only the nearest neighbours are listed, so longer bonds may be left out.", "The remaining notes are on the crystal's structure and ground state.", "r²SCAN+rVV10 puts Cu's and Ag's filled d levels too high, so such a compound's gap is typically 0.6 to 1.1 eV too narrow, and can close."], "caution": "Some of these results are doubtful; see the notes after them.", "structure": {"cell": {"a": 5.991, "c": 11.923}, "sites": [["Cu", "2a", 0, 0, 0], ["Cu", "2c", 0, 0.5, 0.25], ["Zn", "2b", 0, 0, 0.5], ["Ge", "2d", 0, 0.5, 0.75], ["Te", "8g", 0.239, 0.2491, 0.1236]], "relaxed_in": "r²SCAN+rVV10", "starting_structure": "a calculated one from the Materials Project"}, "values": {"host_band_gap_eV": 0.55, "stable_charges": [2, 1, 0], "further_charges_may_be_stable": true, "transition_levels": [{"charges": "+2/+1", "above_valence_band_eV": 0.18, "below_conduction_band_eV": 0.37}, {"charges": "+1/0", "above_valence_band_eV": 0.46, "below_conduction_band_eV": 0.09}]}, "ground_state": {"method": "r²SCAN+rVV10", "program": "our DFT code", "energy_above_hull_meV_per_atom": 11, "magnetic_order": "none"}, "notes_on_the_results": {"notes": ["VASP then ran HSE06 on three of the defect's structures and on the perfect cell, with the atoms held. Those are the states that were stable in r²SCAN or might become so, and the hybrid hasn't tested any other charge. The valence-band top is the perfect cell's highest level, moved by HSE06's own step from its k-point to the true top, and the gap of 0.5 eV is HSE06's by our DFT code. Spin–orbit coupling is left out, and may narrow that gap by up to a few tenths of an eV. The step from the perfect cell's highest filled level to the valence-band top is 0.21 eV, by two HSE06 runs in our DFT code on r²SCAN+rVV10's structures: the perfect supercell at its one k-point, and the crystal's own cell on a k-mesh. Having only one k-point shifts that level, usually downwards through the exact exchange, and counting the step from it cancels that error.", "As the Fermi level rises through the gap, the defect's charge goes from +2 to +1, then 0. (+2/+1) lies 0.18 eV above the valence-band top and 0.37 eV below the conduction-band bottom. (+1/0) lies 0.46 eV above the valence-band top and 0.09 eV below the conduction-band bottom. No negative state was found to be stable in the gap.", "Counting from the valence-band top, the study from r²SCAN+rVV10's energies, in the same gap, has (+2/+1) at 0.25 eV; (+1/0) at 0.53 eV.", "At a charge of +2, it has 4 Te at 2.68 Å, where Zn had 4 Te at 2.62 Å. At a charge of +1, with one unpaired electron and 72% of the atoms' spin on four Te and one Ge, it has 4 Te at 2.76 Å, where Zn had 4 Te at 2.62 Å. At a charge of 0, it has 4 Te at 2.78 to 2.87 Å, where Zn had 4 Te at 2.62 Å.", "No run was made at a negative charge, since the search stops where PBEsol shows no level of the defect's own for more electrons, so such a state isn't ruled out. That near the valence-band top, and at so high a charge, (+2/+1) may not lie in the gap at all, given the error of the correction for the cell's size. Not every starting structure settled in the search for a distortion that traps an electron at a charge of +2, so a lower state at a charge of +1 may have been missed."]}, "run_times": {"this_property": ["Our DFT code, r²SCAN single point, 2 runs (8 atoms): 10 s (4×4×4 k-mesh) and 24 s (432 k-points) on 4 vCPUs (AMD EPYC).", "Our DFT code, r²SCAN single point with band energies (8 atoms, 200 k-points, bands at 162 k-points): 18 s on 16 vCPUs (AMD EPYC).", "Our DFT code, r²SCAN single point with band energies, 3 runs (8 atoms): from 11 s (5×5×5 k-mesh, bands at 4 k-points) to 15 s (200 k-points, bands at 3 k-points) on 4 vCPUs (AMD EPYC), summing to 41 s.", "Our DFT code, HSE06 single point with band energies, 2 runs (8 atoms, 75 k-points, bands at 3 k-points): 68 to 72 s each on 16 vCPUs (AMD EPYC).", "Our DFT code, HSE06 single point (8 atoms, 75 k-points): 43 s on 16 vCPUs (AMD EPYC).", "Our DFT code, r²SCAN DFPT permittivity and Born charges with their ground state (8 atoms, 4×4×4 k-mesh): 3.2 min on 16 vCPUs (AMD EPYC).", "Our DFT code, r²SCAN DFPT Γ-point phonons with their ground state (8 atoms, 4×4×4 k-mesh): 11 min on 16 vCPUs (AMD EPYC).", "pydefect, finite-size charge corrections, 8 runs: 2 to 3 s each on 4 vCPUs (AMD EPYC), summing to 20 s.", "Our DFT code, HSE06 single point of the perfect supercell for the step to the valence-band top (48 atoms, 1 k-point): 14 s on 16 vCPUs (Intel Xeon).", "Our DFT code, HSE06 single point with band edges for the step to the valence-band top (8 atoms, 125 k-points): 24 s on 16 vCPUs (Intel Xeon).", "Its runs, timed or not, include those on the perfect crystal, and the semilocal search for the defect's structures."]}}